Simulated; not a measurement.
{"formula": "Si2(CN2)N2", "space_group": "Aea2", "property": "effective masses", "method": {"name": "r²SCAN without spin–orbit coupling or phonons, as the bare bands' conductivity masses, averaged over each edge's carriers at 300 K", "program": "The DFT code and BoltzTraP2 26.3.1"}, "notes": ["A carrier's mass is the harmonic mean over directions.", "The distance to the next band is the least at one k-point, among the states within 0.1 eV of the edge.", "Coordinates of k are in the reciprocal axes of the conventional cell.", "The remaining notes are on the crystal's structure and ground state.", "The gap in r²SCAN is typically 20 to 30% too narrow, by our tests."], "caution": "Some of these results are doubtful; see the notes after them.", "values": {"electron_mass_mₑ": 1.1, "electron_masses_by_direction_mₑ": {"along b": 0.66, "along c": 0.94, "along a": 7.0}, "electron_density_of_states_mass_mₑ": 2.2, "effective_density_of_conduction_states_at_300_K_per_cm3": 7.9e+19, "conduction_bottom_at": "near k = (0.13, 0, 0)", "distance_to_the_next_conduction_band_eV": 0.19, "hole_mass_mₑ": 3.2, "hole_masses_by_direction_mₑ": {"along b": 1.8, "along a": 4.2, "along c": 6.5}, "hole_density_of_states_mass_mₑ": 5.4, "effective_density_of_valence_states_at_300_K_per_cm3": 3.1e+20, "valence_top_at": "near k = (0.3, 1, 0)", "distance_to_the_next_valence_band_eV": 0.0}, "structure": {"cell": {"a": 5.469, "b": 13.925, "c": 4.85}, "sites": [["Si", "8b", 0.0971, 0.2023, 0], ["C", "4a", 0, 0, 0.0488], ["N", "8b", 0.0289, 0.0856, 0.0552], ["N", "8b", 0.1257, 0.2281, 0.6544]], "relaxed_in": "r²SCAN", "starting_structure": "a calculated one from the Materials Project"}, "ground_state": {"method": "r²SCAN", "program": "dft", "energy_above_hull_meV_per_atom": 85, "magnetic_order": "none"}, "notes_on_the_results": {"on_the_method": {"known_error": "We have no test on bands as narrow as its holes', whose masses depend strongly on the functional, and whose real carriers often hop as small polarons, while in our tests the electrons' masses of 12 semiconductors were 8% off HSE06's."}}, "run_times": {"this_property": ["r²SCAN single point with band energies, 3 runs (14 atoms, 75 k-points): from 5 s (bands at 1 k-point) to 20 s (bands at 60 k-points) on 4 vCPUs (AMD EPYC), summing to 35 s.", "r²SCAN single point with band energies, 4 runs (14 atoms, 75 k-points): from 9 s (bands at 284 k-points) to 15 s (bands at 260 k-points) on 16 vCPUs, summing to 47 s.", "BoltzTraP2, band interpolation and Boltzmann transport (14 atoms, 5 bands, 612 irreducible k-points): 20 s on 4 vCPUs (AMD EPYC).", "Together these used 16 vCPU-minutes."]}}